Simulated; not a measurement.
{"formula": "AgIn2", "space_group": "I4/mcm", "property": "Raman spectrum", "method": {"name": "harmonic modes at Γ, from force constants by perturbation theory in r²SCAN", "program": "The DFT code, with our own scripts for the modes and their symmetries", "known_error": "In our tests on 8 metals, half of 23 measured Raman lines were met within 2.1%, but three were 13 to 15% off."}, "notes": ["The lines' areas aren't calculated.", "The k-points can move a metal's low modes far: in our tests a denser mesh raised one by half in one metal, and made a large imaginary one real in another.", "The remaining notes are on the crystal's structure and ground state.", "A real form can lie above another if it is made at high pressure or temperature. DFT can also misrank two forms, as r²SCAN puts rutile above anatase, and hcp Co above bcc."], "caution": "Some of these results are doubtful; see the notes after them.", "values": {"lines_allowed_by_symmetry": 5, "strongest_line_cm-1": null, "strongest_line_percent_of_area": null, "strongest_line_efficiency_1e-9_per_cm_per_sr": null, "total_efficiency_1e-9_per_cm_per_sr": null, "lines": [{"frequency_cm-1": 47, "symmetry": "Eg", "kinetic_energy_and_motion": "In 50%, Ag 50%"}, {"frequency_cm-1": 85, "symmetry": "B1g", "kinetic_energy_and_motion": "In 100%"}, {"frequency_cm-1": 103, "symmetry": "Eg", "kinetic_energy_and_motion": "Ag 50%, In 50%"}, {"frequency_cm-1": 111, "symmetry": "A1g", "kinetic_energy_and_motion": "In 100%"}, {"frequency_cm-1": 112, "symmetry": "B2g", "kinetic_energy_and_motion": "In 100%"}], "optical_modes_by_where_symmetry_allows_them": {"Raman": "A1g + B1g + B2g + 2Eg", "infrared": "A2u + 2Eu", "neither Raman nor infrared": "2A2g + B1u"}}, "structure": {"cell": {"a": 6.895, "c": 5.658}, "sites": [["Ag", "4a", 0, 0, 0.25], ["In", "8h", 0.1548, 0.6548, 0]], "relaxed_in": "r²SCAN", "starting_structure": "a measured one from the Crystallography Open Database"}, "ground_state": {"method": "r²SCAN", "program": "dft", "energy_above_hull_meV_per_atom": 19, "magnetic_order": "none"}, "notes_on_the_results": {"notes": ["In r²SCAN the crystal has no gap, so any laser would be in resonance.", "A separate calculation of its harmonic spectrum, by frozen waves, found no imaginary mode at its own wavevectors.", "The remaining notes are on the crystal's structure and ground state.", "The crystal lies 19 meV per atom above another structure of this formula, one built by analogy with a form of AuIn₂, in space group Fm-3m."]}, "run_times": {"this_property": ["r²SCAN DFPT Γ-point phonons with their ground state (6 atoms, 9×9×9 k-mesh): 4.7 min on 16 vCPUs (AMD EPYC)."]}}